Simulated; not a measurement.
{"material": "amorphous Ge₂₉Ga₂₈Te₂₆Se₁₇", "nominal_atomic_percent": {"Ga": 28.0, "Ge": 29.0, "Se": 17.0, "Te": 26.0}, "how_its_cells_were_made": "A learned potential (a NEP) cooled 6 melts of about 100 atoms (starting temperature 1200 K) at 0.7 K/ps, under 0.3 GPa, and another, PET-MAD, annealed them. VASP, in r²SCAN+rVV10 without spin, then relaxed each glass's atoms and volume at 0 K. The melts were cooled under a load, which was chosen to bring six trial glasses near their measured densities. So fast a quench leaves more disorder than a real glass has, and the composition may really crystallise or unmix.", "cell": "Number 1 of 6. One cell's values scatter about the glass's.", "atoms_in_the_cell": {"Ga": 28, "Ge": 29, "Se": 17, "Te": 26}, "structure": {"method": "A learned potential's quench, last relaxed in r²SCAN+rVV10 by our DFT code.", "cubic_cell_side_angstrom": 14.122, "positions_angstrom": {"Ga": [[13.48, 3.63, 9.29], [13.71, 8.07, 14.0], [7.85, 5.13, 5.89], [8.46, 10.35, 9.47], [4.93, 8.23, 3.06], [3.31, 5.31, 3.41], [9.54, 4.15, 9.84], [10.31, 9.39, 2.99], [4.34, 11.1, 9.17], [1.75, 11.52, 0.06], [4.97, 0.13, 12.04], [12.1, 7.77, 9.1], [0.08, 0.91, 1.85], [5.25, 12.05, 13.03], [10.02, 8.26, 13.58], [7.64, 2.86, 13.33], [11.12, 4.13, 3.73], [4.36, 3.29, 0.8], [0.51, 10.3, 7.02], [6.6, 6.75, 14.08], [13.09, 14.04, 12.88], [11.32, 0.86, 7.42], [3.87, 14.1, 1.53], [0.63, 13.83, 4.72], [8.8, 13.32, 12.07], [10.84, 1.85, 0.14], [1.58, 3.02, 6.91], [3.86, 6.68, 6.48]], "Ge": [[6.98, 2.95, 4.97], [1.55, 0.6, 6.78], [12.12, 11.96, 9.79], [13.42, 5.53, 0.47], [7.88, 3.22, 1.62], [13.67, 13.81, 10.5], [3.9, 13.47, 9.94], [7.38, 9.77, 11.58], [2.28, 9.77, 8.68], [6.31, 6.89, 6.81], [8.2, 2.0, 9.69], [11.27, 2.95, 5.97], [7.21, 1.06, 11.8], [12.74, 9.65, 10.58], [13.67, 9.68, 3.67], [6.56, 10.78, 8.0], [5.2, 0.34, 8.04], [9.73, 12.35, 10.02], [10.01, 2.46, 2.38], [10.34, 12.09, 5.38], [12.1, 7.54, 2.11], [7.62, 5.62, 1.93], [5.88, 2.42, 2.7], [8.08, 7.58, 12.36], [1.04, 9.62, 10.83], [6.9, 9.25, 6.07], [9.22, 0.05, 8.48], [8.33, 6.29, 10.33], [1.69, 0.31, 9.26]], "Se": [[7.68, 11.47, 13.33], [5.76, 5.95, 3.55], [8.76, 9.18, 1.32], [6.04, 0.08, 2.44], [3.93, 11.75, 1.05], [12.01, 9.64, 12.97], [12.8, 0.77, 3.8], [3.44, 1.31, 13.66], [2.39, 4.5, 1.43], [10.75, 13.63, 13.62], [5.95, 10.11, 4.08], [13.97, 12.87, 0.71], [9.87, 4.55, 7.3], [2.15, 0.95, 3.03], [1.67, 11.74, 11.82], [12.19, 1.56, 9.71], [9.93, 3.41, 12.65]], "Te": [[1.33, 7.41, 12.13], [1.15, 9.41, 1.45], [3.69, 4.06, 5.76], [9.59, 9.48, 5.55], [4.76, 9.88, 11.52], [12.09, 5.45, 10.55], [9.49, 7.99, 8.68], [12.53, 12.34, 7.18], [13.53, 4.46, 6.81], [5.93, 6.74, 9.41], [7.25, 13.14, 6.95], [13.04, 8.26, 6.65], [9.05, 1.25, 4.56], [11.77, 11.57, 3.1], [3.91, 14.03, 5.87], [1.48, 11.29, 4.71], [9.33, 6.17, 3.92], [5.59, 4.55, 12.91], [10.72, 5.9, 0.53], [2.42, 7.16, 8.59], [13.49, 2.4, 13.92], [4.57, 8.21, 0.54], [6.31, 2.72, 7.92], [2.62, 7.68, 4.33], [13.4, 5.49, 3.24], [1.92, 2.97, 9.71]]}}, "density": {"method": "The volume that VASP's r²SCAN+rVV10 gave after the learned potential's quench.", "known_error": "It was about 4% under the measured density in 32 chalcogenide glasses and films.", "g_per_cm3": 5.14}, "thermal_conductivity": {"method": "Calculated by the harmonic theory of Allen and Feldman, in r²SCAN+rVV10 without spin, by our plane-wave PAW DFT code. That relaxed the cell's atoms again at its volume, to 0.003 eV/Å, and found its force constants by perturbation theory, at 420 eV and Γ. They were interpolated to 4×4×4 wavevectors, with the long-ranged forces of the Born charges. A mode's diffusivity sums its couplings to the others by the heat flux, and we gave that sum's delta function a Gaussian's standard deviation of 0.45 meV, which is four spacings of the lower half of the modes. The modes have Bose–Einstein statistics, and the structure is frozen at every temperature. Anharmonicity, the long free paths of sound waves, any electrons' heat and a film's interfaces are left out.", "known_error": "It usually reads low, and it failed its check on changes. For about 35 chalcogenide glasses and films at room temperature, it gave a median of about 0.75 of the measured value, and 0.6 to 1.15 for eight in ten. Most bulk selenides read about 0.7, as did Ge₂Sb₂Te₅, the best-measured film, while one laboratory's films and two Te-rich glasses mostly read high. It followed the changes among bulk Ge–Ga–Se glasses, but among like tellurides it did worse than assuming none. Other temperatures are unchecked, and many such glasses soften or crystallise below 600 K.", "at_300_k_w_per_m_k": 0.207, "along_x_y_and_z_at_300_k_w_per_m_k": [0.209, 0.187, 0.223], "by_temperature_w_per_m_k": {"100 K": 0.18, "150 K": 0.195, "200 K": 0.202, "250 K": 0.205, "300 K": 0.207, "400 K": 0.208, "500 K": 0.209, "600 K": 0.21}}, "dielectric_response": {"method": "Perturbation theory in r²SCAN+rVV10 by our DFT code, on one shifted k-point, with the ions' part from the harmonic modes at Γ. One soft mode can dominate that part in a cell.", "known_error": "These weren't checked against measurements, and defect levels in a quenched cell's gap can inflate them. In 99 chalcogenide cells the electronic constant was a median 6% above that of a method in VASP, and the static one 9%. In this cell, the program warned that the k-points may be too few for this response.", "electronic_dielectric_constant": 12.9, "static_dielectric_constant": 18.4, "mean_born_charges_e": {"Ga": 2.22, "Ge": 0.74, "Se": -2.29, "Te": -1.72}}, "run_times": ["r²SCAN+rVV10 relaxation, perturbation theory with a field and Allen–Feldman sums in our DFT code (100 atoms): 3,198 s on 16 vCPUs (AMD EPYC)."]}